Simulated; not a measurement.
{"formula": "Li2ReCl6", "space_group": "R-3", "property": "orbital make-up of the electronic states", "method": {"name": "r²SCAN+rVV10, with Löwdin's projections of the states", "program": "our DFT code", "known_error": "In our tests on 61 crystals, our DFT code and VASP agreed within 0.05 eV on a centre and 1 point on a share nine times in ten, but another choice of orbitals often changes a share by 10 to 60% of itself, and typically moves a centre by 0.1 eV, or by 0.3 for an early metal's d and 0.7 for a metal's p."}, "notes": ["Our DFT code projects the states on free atoms' orbitals, made orthogonal by Löwdin's method, and our own script averages over energy, so counts and shares are approximate.", "A shell's centre is the mean energy of the middle 80% of its filled states, over all its element's atoms, and its marks are the means around their 10% and 90% points. Its count includes its share of the bonds, so a formally empty shell has one too.", "Energies are from the valence-band top, and states are counted down to −12 eV, or −17 for Cl 3p. A shell may have gaps between its marks, so its centre is a mean and needn't be a level. Weight in a distant band can pull a mark far out, and the centre too.", "The shares of the highest filled and the lowest empty state are means over any states that are degenerate with them. Those within 0.3 eV can differ, since a flatter band nearby can outweigh that state.", "The rest of the states lies in shells that aren't named, such as most elements' outer s, or in no orbital, as between the atoms. Most metals' empty p shells aren't projected on, so their neighbours' counts and shares take in part of that weight.", "These states are calculated without spin–orbit coupling, which would split Re 5d.", "The remaining notes are on the crystal's structure and ground state.", "Without a U, the gap in r²SCAN+rVV10 of a compound with moments on an open d shell can be several times too narrow.", "With spin–orbit coupling a gap in r²SCAN+rVV10 is usually too narrow, so it needn't be nearer the real one than the gap without.", "The magnetic orders were compared without spin–orbit coupling, which is strong on Re, and can change which is lowest.", "r²SCAN+rVV10 can choose the wrong magnetic order, or give one to a crystal that really has none."], "structure": {"cell": {"a": 6.192, "c": 17.248}, "sites": [["Li", "6c", 0, 0, 0.3322], ["Re", "3a", 0, 0, 0], ["Cl", "18f", 0.003, 0.3147, 0.0787]], "relaxed_in": "r²SCAN+rVV10", "starting_structure": "a calculated one, made by putting other elements into a structure from the Materials Project or the Crystallography Open Database and relaxing it with the learned potential PET-OMat"}, "values": {"filled_shells": {"Re 5d": {"electrons_per_atom": 4.9, "centre_eV": -3.04, "lower_mark_eV": -4.9, "upper_mark_eV": -0.2}, "Cl 3p": {"electrons_per_atom": 5.4, "centre_eV": -2.89, "lower_mark_eV": -4.8, "upper_mark_eV": -1.5}}, "shares_within_0.3_eV_of_the_valence_band_top_percent": {"Re 5d": 55, "Cl 3p": 43, "the rest": 2}, "shares_within_0.3_eV_of_the_conduction_band_bottom_percent": {"Re 5d": 77, "Cl 3p": 20, "the rest": 4}, "shares_of_the_highest_filled_state_percent": {"Re 5d": 52, "Cl 3p": 47, "the rest": 1}, "shares_of_the_lowest_empty_state_percent": {"Re 5d": 78, "Cl 3p": 17, "the rest": 5}}, "ground_state": {"method": "r²SCAN+rVV10", "program": "our DFT code", "energy_above_hull_meV_per_atom": 0, "magnetic_order": "antiferromagnetic"}, "run_times": {"this_property": ["Our DFT code, r²SCAN+rVV10 single point with density of states (18 atoms, 48 k-points, 486-point k-mesh for the density of states, spin-polarised): 2.5 min on 16 vCPUs (Intel Xeon)."]}}